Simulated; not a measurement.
{"formula": "LiDySe2", "space_group": "R-3m", "property": "lattice thermal conductivity", "of": {"temperature_K": 300}, "method": {"name": "the phonons' Boltzmann equation with three-phonon, four-phonon and isotope scattering, and wave-like tunnelling between branches, on forces from r²SCAN", "program": "Our DFT code, phono3py 4.13 and FourPhonon 1.3, with our own scripts for the force constants", "known_error": "In our tests near 300 K, some in PBEsol, crystals that were too anharmonic for this method or had imaginary modes came out at 0.3 to 4 times the measured value."}, "notes": ["The crystal is taken as perfectly ordered, and any mixing of its elements on one kind of site, as in a solid solution, would usually lower the conductivity, and greatly if their masses differ widely.", "Wavevectors q are in the reciprocal axes of the conventional cell.", "Our tests of these vibrations against measurement had no crystal with a partly filled 4f shell in the core.", "The remaining notes are on the crystal's structure and ground state.", "Dy is calculated as trivalent, with its 4f electrons held in the core, so their moment and levels are left out. Its PAW file is pslibrary's, regenerated with an added f projector that was set by agreement with VASP.", "The gap in r²SCAN is typically 20 to 30% too narrow, by our tests."], "caution": "Some of these results are doubtful; see the notes after them.", "structure": {"cell": {"a": 4.054, "c": 19.463}, "sites": [["Li", "3a", 0, 0, 0], ["Dy", "3b", 0, 0, 0.5], ["Se", "6c", 0, 0, 0.2504]], "relaxed_in": "r²SCAN", "starting_structure": "a calculated one from the Materials Project"}, "values": {"conductivity_W_per_m_K": null}, "ground_state": {"method": "r²SCAN", "program": "our DFT code", "energy_above_hull_meV_per_atom": 0, "magnetic_order_without_4f_moments": "none"}, "notes_on_the_results": {"notes": ["The conductivity isn't settled, since at 300 K the calculated widths of its phonons are on average 11.7% of their frequencies, and we trust this perturbation theory only up to 8%. Without four-phonon scattering, whose calculated rates are unsure once they are so high, the mean width would be 3.4%. The fitted force constants give no imaginary phonon.", "The solution itself came to 1.63 W/(m K), as a mean over directions. That and the figures below may be far off, and count as no values. In our tests, crystals that were too anharmonic mostly came out at 0.4 to 0.9 times their measured conductivities, but CuI at 4 times. The force constants were fitted to the forces in 108 randomly displaced supercells, with Born charges found by perturbation theory in our DFT code with r²SCAN.", "By direction, the solution came to 2.06 W/(m K) in the plane of a and b, and 0.79 along c.", "The heat capacity is 1.72 MJ/(m³ K). In displacements as large as classical thermal motion's, the cubic forces are 21% of the harmonic ones. The strongest bonds set that figure, which says little of a loosely held atom. Over all the modes, most of which carry little heat, the phonons' widths are on average 11.7% of their frequencies, and would be 3.4% without four-phonon scattering. Four-phonon collisions make 19% of the scattering of those that carry the heat.", "Half of the heat is carried by phonons below 57 cm⁻¹, and nine tenths below 97, in a spectrum that reaches 313. Half is carried by free paths of over 9.5 nm, in modes that hold 2.7% of the heat capacity. Half is carried by phonons that are faster than 2.0 km/s, and half by those that live longer than 5.0 ps. These medians follow whichever modes still carry the heat, so more scattering can raise them. Those figures are of the mean over directions. In the worst one, half of the heat is carried by modes that hold 0.27% of the heat capacity, and the carriers' velocities have a median component that way of 1.5 km/s, and their lifetimes a median of 8.9 ps. In the best, those are 1.8%, 1.6 km/s and 4.8 ps.", "By frequency, in steps of 20 cm⁻¹ from zero, the shares of the heat are 9, 20, 25, 24, 13, 1, 2 and 1%, with 4% above 160. By branch, counted from the lowest at each wavevector, the first 6 carry 12, 44, 37, 1, 1 and 1%, and the other 6 together 5%.", "These are the 8 modes with the largest shares of the heat on this mesh of 3,249 wavevectors, each with its number of equivalent wavevectors, its frequency, speed and lifetime, and their joint share: branch 3 at q = (1/19, 0, 0), ×6, 21 cm⁻¹, 4.1 km/s, 27 ps, 4.1%; branch 2 at q = (1/19, 0, 1/3), ×6, 17 cm⁻¹, 2.2 km/s, 52 ps, 2.2%; branch 2 at q = (1/19, 0, 0), ×6, 12 cm⁻¹, 2.5 km/s, 27 ps, 1.5%; branch 2 at q = (0, 1/19, 1/3), ×6, 17 cm⁻¹, 2.3 km/s, 32 ps, 1.5%; branch 3 at q = (0, 0, 1/3), ×2, 19 cm⁻¹, 3.3 km/s, 33 ps, 1.5%; branch 2 at q = (2/19, 0, 1/3), ×6, 27 cm⁻¹, 2.2 km/s, 43 ps, 1.4%; branch 2 at q = (1/19, 1/19, 2/3), ×12, 32 cm⁻¹, 2.0 km/s, 25 ps, 1.3%; branch 1 at q = (1/19, 0, 1/3), ×6, 17 cm⁻¹, 2.2 km/s, 25 ps, 1.1%. The modes nearest Γ also stand for the longer waves that the mesh misses, so their shares, and those of the lowest frequencies, depend on the mesh. The four-phonon rates are sampled at random, so the lifetime and share of a mode that is scattered mostly that way can be far off.", "It would be 30% higher without four-phonon scattering, the same with one isotope of each element, and the same by relaxation times. Tunnelling between modes gives 10% of it, or 0.16 W/(m K), which is left out of the shares of the heat above. Our own correction for the longest sound waves, which phono3py's mesh samples poorly, gives 5% of the conductivity. In grains of 100 nm, whose walls scatter every phonon, it is 1.39 W/(m K), or 85% as much. Of the heat in those grains, tunnelling aside, half is carried below 61 cm⁻¹ and nine tenths below 102, and the lowest three branches carry 91%. With the bulk crystal's tunnelling, the conductivity within such a grain is 1.78 W/(m K) along a, 1.78 along b and 0.63 along c. Tunnelling isn't calculated again for the mean values without four-phonon scattering, with one isotope of each element and in grains, but is held at 0.16 W/(m K).", "By the fitted force constants, the lowest optical mode at Γ is 117 cm⁻¹, moving the atoms mostly perpendicular to c, with 47% of its kinetic energy on Dy, 38% on Se and 15% on Li; and the lowest mode of the waves that double the cell, at q = (0, 0, 3/2), is 30 cm⁻¹, moving the atoms mostly perpendicular to c, with 58% of its kinetic energy on Dy and 42% on Se. Under 40 cm⁻¹ the fit can be off by tens of cm⁻¹, and can hide a weak instability.", "At 300 K its phonons are strongly damped. Heat then also shifts their frequencies, which is left out, and can change the value by a third or more. The 4f levels of Dy, which scatter phonons and hold heat in a real crystal, are left out.", "A separate calculation of its harmonic spectrum, by frozen waves, found no imaginary mode at its own wavevectors.", "The remaining notes are on the crystal's structure and ground state.", "Learned potentials relaxed some other structures of this formula and put them higher, and DFT didn't calculate them, so one may still be lower."]}, "run_times": {"this_property": ["Drawing of randomly displaced supercells: 1 s on 4 vCPUs (Intel Xeon).", "Our DFT code, r²SCAN single point, 16 runs: from 13 s (32 atoms, 12 k-points) to 28 s (32 atoms, 24 k-points) on 16 vCPUs, summing to 4.7 min.", "Our DFT code, r²SCAN single point, 96 runs: from 11 s (16 atoms, 2×2×2 k-mesh) to 68 s (24 atoms, 18 k-points) on 4 vCPUs, summing to 45 min.", "Our DFT code, r²SCAN DFPT permittivity and Born charges with their ground state (4 atoms, 108 k-points, 864-point k-mesh for the field's response in a reduced basis, 1,176-point k-mesh for the sum of the electric susceptibility): 3.4 min on 4 vCPUs (AMD EPYC).", "phono3py and FourPhonon, phonon Boltzmann transport with three-phonon scattering and randomly sampled four-phonon processes, after a fit of force constants to given forces (4 atoms, 3,249 three-phonon q-points): 2.0 min on 16 vCPUs (AMD EPYC).", "Together these used 5.0 vCPU-hours."]}}